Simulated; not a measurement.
{"formula": "K2B4O5(OH)4·H2O", "space_group": "P-1", "property": "band gap under pressure", "method": {"name": "r²SCAN, from cells of slightly less and more volume with the shape and atoms relaxed, at 0 K", "program": "dft", "known_error": "In our tests of r²SCAN on nine mostly stiff crystals without moments, the gap's dE/d ln V was on average 1.0 eV from the measured one and its dE/dP 7 meV per GPa, though a soft crystal's error per GPa can be many times that."}, "notes": ["The remaining notes are on the crystal's structure and ground state.", "The gap in r²SCAN is typically 20 to 30% too narrow, by our tests."], "values": {"gap_slope_with_pressure_meV_per_GPa": 120, "gap_slope_with_log_volume_eV": -4.0, "least_direct_gap_slope_with_log_volume_eV": -4.19, "hydrostatic_bulk_modulus_GPa": 33.3}, "structure": {"cell": {"a": 7.136, "b": 7.817, "c": 8.953, "alpha": 68.42, "beta": 87.21, "gamma": 74.49}, "sites": [["K", "2i", 0.0917, 0.121, 0.2008], ["K", "2i", 0.2057, 0.5947, 0.1981], ["H", "2i", 0.0989, 0.7661, 0.505], ["H", "2i", 0.3508, 0.6598, 0.834], ["H", "2i", 0.3675, 0.9197, 0.0624], ["H", "2i", 0.3663, 0.6428, 0.5208], ["H", "2i", 0.5071, 0.8918, 0.7605], ["H", "2i", 0.4412, 0.2218, 0.3579], ["B", "2i", 0.1529, 0.2332, 0.5693], ["B", "2i", 0.2617, 0.1153, 0.8528], ["B", "2i", 0.292, 0.4334, 0.8255], ["B", "2i", 0.4625, 0.2655, 0.6496], ["O", "2i", 0.0202, 0.2624, 0.4483], ["O", "2i", 0.1171, 0.1437, 0.7257], ["O", "2i", 0.2049, 0.2902, 0.8969], ["O", "2i", 0.256, 0.9469, 0.9896], ["O", "2i", 0.2591, 0.5818, 0.8807], ["O", "2i", 0.3137, 0.2974, 0.523], ["O", "2i", 0.3474, 0.7519, 0.4182], ["O", "2i", 0.4125, 0.4344, 0.7008], ["O", "2i", 0.4577, 0.0978, 0.7891], ["O", "2i", 0.4551, 0.2372, 0.2453]], "relaxed_in": "r²SCAN", "starting_structure": "a measured one from the Crystallography Open Database"}, "ground_state": {"method": "r²SCAN", "program": "dft", "energy_above_hull_meV_per_atom": 0, "band_gap_eV": 5.92, "magnetic_order": "none"}, "notes_on_the_results": {"notes": ["With 2% less and more volume (steps of 0.02 in ln V), and the shape and atoms relaxed, the pressure changes by +0.71 and −0.62 GPa, which is a bulk modulus of 33.3 GPa. Each 1% of volume changes a by 0.29%, b by 0.35% and c by 0.32%, and the angles too.", "The r²SCAN gap changes by +80 meV when squeezed and by −80 meV when stretched, so dE/d ln V is −4.00 eV and dE/dP is 120.1 meV per GPa.", "The least direct gap changes by +84 meV when squeezed and by −84 meV when stretched, so its dE/d ln V is −4.19 eV and its dE/dP is 125.8 meV per GPa."]}, "run_times": {"this_property": ["r²SCAN relaxation in a fixed cell, 9 runs (44 atoms, 96 k-points): from 25 s (3 steps) to 2.9 min (7 steps) on 16 vCPUs, summing to 10 min.", "r²SCAN single point with band energies, 3 runs (44 atoms, 24 k-points, bands at 53 k-points): 14 to 34 s each on 16 vCPUs, summing to 70 s.", "Together these used 3.0 vCPU-hours."]}}